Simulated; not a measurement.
{"formula": "BaSi4O9", "space_group": "P321", "property": "electric field gradients and quadrupole couplings", "method": {"name": "r²SCAN", "program": "dft", "known_error": "In our tests on 74 crystals, 83 quadrupole couplings of various elements lay typically 10% from the measured ones, and within 25% four times in five, though small ones can be far off."}, "notes": ["The gradients are for atoms at rest. Vzz is the tensor's principal value of largest size. A coupling is the size of eQVzz/h, for the isotope's tabulated quadrupole moment Q (Stone, IAEA, INDC(NDS)-0833, 2021). A site's number counts its element's sites in the structure's order.", "The remaining notes are on the crystal's structure and ground state.", "The measured crystal that matches it was made under high pressure, and may be only metastable at normal pressure.", "A real form can lie above another if it is made at high pressure or temperature. DFT can also misrank two forms, as r²SCAN puts rutile above anatase, and hcp Co above bcc.", "The gap in r²SCAN is typically 20 to 30% too narrow, by our tests."], "caution": "Some of these results are doubtful; see the notes after them.", "structure": {"cell": {"a": 11.266, "c": 4.487}, "sites": [["Ba", "3e", 0.3343, 0, 0], ["Si", "1a", 0, 0, 0], ["Si", "2d", "1/3", "2/3", 0.9032], ["Si", "3f", 0.8188, 0, 0.5], ["Si", "6g", 0.1477, 0.6649, 0.4125], ["O", "3f", 0.5289, 0, 0.5], ["O", "6g", 0.0713, 0.1491, 0.7657], ["O", "6g", 0.1114, 0.7863, 0.33], ["O", "6g", 0.186, 0.6018, 0.1308], ["O", "6g", 0.2586, 0.7406, 0.6759]], "relaxed_in": "r²SCAN", "starting_structure": "a measured one from the Crystallography Open Database"}, "values": {"sites": {"Ba": {"Vzz_1e21_V_per_m2": 17.6, "asymmetry": 0.5, "isotope": "137Ba", "quadrupole_coupling_size_MHz": 100, "highest_NQR_line_MHz": 52.3}, "Si1": {"Vzz_1e21_V_per_m2": -0.58, "asymmetry": 0.0}, "Si2": {"Vzz_1e21_V_per_m2": -0.59, "asymmetry": 0.0}, "Si3": {"Vzz_1e21_V_per_m2": -3.29, "asymmetry": 0.83}, "Si4": {"Vzz_1e21_V_per_m2": 3.34, "asymmetry": 0.95}, "O1": {"Vzz_1e21_V_per_m2": 7.41, "asymmetry": 0.53, "Vzz_axis": "at 27° to its shortest bond (to Si)", "isotope": "17O", "quadrupole_coupling_size_MHz": 4.58, "highest_NQR_line_MHz": 1.31}, "O2": {"Vzz_1e21_V_per_m2": 8.11, "asymmetry": 0.7, "Vzz_axis": "at 25° to its shortest bond (to Si)", "isotope": "17O", "quadrupole_coupling_size_MHz": 5.02, "highest_NQR_line_MHz": 1.4}, "O3": {"Vzz_1e21_V_per_m2": 8.03, "asymmetry": 0.65, "Vzz_axis": "at 31° to its shortest bond (to Si)", "isotope": "17O", "quadrupole_coupling_size_MHz": 4.97, "highest_NQR_line_MHz": 1.39}, "O4": {"Vzz_1e21_V_per_m2": 7.8, "asymmetry": 0.46, "Vzz_axis": "at 14° to its shortest bond (to Si)", "isotope": "17O", "quadrupole_coupling_size_MHz": 4.83, "highest_NQR_line_MHz": 1.39}, "O5": {"Vzz_1e21_V_per_m2": 7.38, "asymmetry": 0.54, "Vzz_axis": "at 16° to its shortest bond (to Si)", "isotope": "17O", "quadrupole_coupling_size_MHz": 4.57, "highest_NQR_line_MHz": 1.3}}}, "ground_state": {"method": "r²SCAN", "program": "dft", "energy_above_hull_meV_per_atom": 30, "magnetic_order": "none"}, "notes_on_the_results": {"notes": ["By Löwdin's projections, O2's p orbital along the axis of Vzz holds 1.58 electrons, and the two across it 1.78 each on average; O3's p orbital along the axis of Vzz holds 1.59 electrons, and the two across it 1.79 each on average; O4's p orbital along the axis of Vzz holds 1.59 electrons, and the two across it 1.79 each on average. These counts move charge from anions to cations, so they compare only between sites with like neighbours, and to about 0.03 electron. They can explain a change of tens of percent in a gradient, but no smaller one.", "Where the asymmetry is near 1, Vzz's sign and axis say little.", "The remaining notes are on the crystal's structure and ground state.", "The crystal's relaxation began in space group P3 with 42 atoms in the primitive cell, and ended within 0.03 Å of the higher symmetry of space group P321.", "Another structure of this formula, one from the Materials Project in space group P-6c2, lies 21 meV per atom below the crystal."]}, "run_times": {"this_property": ["r²SCAN single point with electric field gradients (42 atoms, 108 k-points): 13 s on 16 vCPUs (AMD EPYC).", "r²SCAN single point (42 atoms, 108 k-points): 31 s on 16 vCPUs (Intel Xeon).", "Together these used 12 vCPU-minutes."]}}